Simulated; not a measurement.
{"formula": "Mg2PtIn8", "space_group": "P4/mmm", "property": "optical response and colour of a metal", "method": {"name": "r²SCAN", "program": "dft", "known_error": "In our tests on 21 metals, its reflectance near 633 nm missed the measured one by 4 percentage points in the median, but by 19 to 28 in copper, TiN and AuAl₂, and in an earlier test by 38 in VN."}, "notes": ["The spectrum is that of independent particles, without local fields or spin–orbit coupling. The free electrons' damping isn't calculated, but taken as 0.1 eV. The transitions between bands are smeared by 0.1 eV, and their lifetimes, which would smooth peaks and dips, are left out.", "A reflectance is a flat surface's at normal incidence, and the colour is that of its mirror reflection in daylight. They and ε are means over polarisations. The film is free-standing and has that mean ε, and the sunlight is AM1.5G. The sphere is far smaller than the wavelength, and a value for a range is a mean over photon energy.", "The lowest plasmon is taken as the first energy at which ε₁ rises through zero with an ε₂ under 2, or under 5 if that zero is sharp. The strongest peak of energy loss can lie far higher. Over 8 eV ε₁ often grazes zero, so the plasmon can be many eV wide, and another zero could have counted. Its energy hasn't been tested against measurement."], "structure": {"cell": {"a": 4.584, "c": 12.316}, "sites": [["Mg", "2g", 0, 0, 0.3175], ["Pt", "1a", 0, 0, 0], ["In", "2e", 0, 0.5, 0.5], ["In", "2h", 0.5, 0.5, 0.3068], ["In", "4i", 0, 0.5, 0.1292]], "relaxed_in": "r²SCAN", "starting_structure": "a guess, made by putting other elements into a known structure and scaling its cell"}, "values": {"unscreened_plasma_energy_of_free_electrons_eV": 6.74, "least_unscreened_plasma_energy_over_polarisations_eV": 5.78, "polarisation_of_plasmon_and_onset": "across c", "lowest_plasmon_eV": 11.71, "interband_onset_eV": null, "reflectance_percent": {"450 nm": 85, "550 nm": 84, "633 nm": 84, "650 nm": 84}, "permittivity_at_633_nm": {"ε1": -35, "ε2": 24}, "interband_ε2": {"0.5 eV": 187, "0.75 eV": 99, "1 eV": 63, "1.25 eV": 49, "1.5 eV": 44, "2 eV": 22, "3 eV": 6.1, "5 eV": 2.4}, "plasmonic_quality_−ε1/ε2_at_633_nm": 1.5, "colour_CIELAB": {"L*": 94, "a*": 0, "b*": 0, "C*": 0}, "sunlight_absorbed_by_an_opaque_piece_percent": 16, "daylight_through_a_10_nm_film_percent": 14, "width_of_hyperbolic_range_eV": 0.0, "absorption_of_a_small_sphere_in_water_um2_per_um3": {"400 to 700 nm": 5.8, "700 to 1350 nm": 1.7}, "mean_interband_ε2_from_800_to_2500_nm": 79}, "ground_state": {"method": "r²SCAN", "program": "dft", "energy_above_hull_meV_per_atom": 70, "magnetic_order": "none"}, "notes_on_the_results": {"notes": ["The free electrons' plasma energy is 6.74 eV (7.2 across c and 5.8 along c). The plasmon is given for light polarised across c, where the crystal conducts best. With the transitions between bands, the lowest plasmon lies at 11.71 eV, where that polarisation's ε₁ rises through zero and ε₂, with the free electrons' part, is 0.32.", "For light polarised across c, the ε₂ of the transitions between bands is already over 1 at 0.3 eV, the lowest energy that is looked at, so no onset is given. A clear window, in which it stays under 1 just above the plasmon, is looked for only where the plasmon lies under 5 eV.", "The absorption of a small sphere of it in water has no strong, clear peak between 0.5 and 5 eV, but rises to 155 μm² per μm³ by 5 eV. The sphere's plasmon needs ε₁ near −3.5 and a small ε₂."]}, "run_times": {"this_property": ["r²SCAN single point with independent-particle optics (11 atoms, 256 k-points, 128-point k-mesh for the optics, 152 bands, k·p interpolation between the k-points): 98 s on 4 vCPUs (AMD EPYC)."]}}